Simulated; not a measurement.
{"formula": "YCu2AlGe", "space_group": "I4mm", "property": "orbital make-up of the electronic states", "method": {"name": "r²SCAN, with Löwdin's projections of the states", "program": "our DFT code", "known_error": "In our tests on 61 crystals, our DFT code and VASP agreed within 0.05 eV on a centre and 1 point on a share nine times in ten, but another choice of orbitals often changes a share by 10 to 60% of itself, and typically moves a centre by 0.1 eV, or by 0.3 for an early metal's d and 0.7 for a metal's p."}, "notes": ["Our DFT code projects the states on free atoms' orbitals, made orthogonal by Löwdin's method, and our own script averages over energy, so counts and shares are approximate.", "A shell's centre is the mean energy of the middle 80% of its filled states, over all its element's atoms, and its marks are the means around their 10% and 90% points. Its count includes its share of the bonds, so a formally empty shell has one too.", "Energies are from the Fermi level, and states are counted down to −12 eV, or −17 for Y 4d, Al 3p, Ge 4s and Ge 4p. A shell may have gaps between its marks, so its centre is a mean and needn't be a level. Weight in a distant band can pull a mark far out, and the centre too.", "Densities of states are of both spins, and are converged to about 5%, except beside narrow peaks and in dips. Those at the Fermi level are averaged over about 0.1 eV, so beside a steep edge they take in its tail.", "The rest of the states lies in shells that aren't named, such as most elements' outer s, or in no orbital, as between the atoms. Most metals' empty p shells aren't projected on, so their neighbours' counts and shares take in part of that weight.", "The d shell of Y is wide enough to take in part of the neighbours' states, so its weight in the filled states and at the Fermi level can be too high."], "values": {"filled_shells": {"Y 4d": {"electrons_per_atom": 2.2, "centre_eV": -2.35, "lower_mark_eV": -7.0, "upper_mark_eV": -0.4}, "Cu 3d": {"electrons_per_atom": 9.7, "centre_eV": -3.49, "lower_mark_eV": -4.4, "upper_mark_eV": -2.5}, "Al 3p": {"electrons_per_atom": 2.5, "centre_eV": -2.96, "lower_mark_eV": -7.0, "upper_mark_eV": -0.6}, "Ge 4s": {"electrons_per_atom": 1.4, "centre_eV": -9.16, "lower_mark_eV": -10.4, "upper_mark_eV": -3.6}, "Ge 4p": {"electrons_per_atom": 3.3, "centre_eV": -3.19, "lower_mark_eV": -5.9, "upper_mark_eV": -0.8}}, "states_at_the_fermi_level_per_eV_per_atom": 0.3, "mean_states_per_eV_per_atom_in_ranges_from_the_fermi_level": {"−1.5 to 0 eV": 0.49, "−0.3 to 0 eV": 0.32, "0 to 0.3 eV": 0.3, "0 to 1.5 eV": 0.24}, "shares_at_the_fermi_level_percent": {"Y 4d": 36, "Al 3p": 22, "Ge 4p": 14, "Cu 3d": 12, "Ge 4s": 2, "the rest": 13}, "states_at_the_fermi_level_per_eV_per_atom_of_its_element": {"Y 4d": 0.55, "Cu 3d": 0.093, "Al 3p": 0.33, "Ge 4s": 0.029, "Ge 4p": 0.22}}, "structure": {"cell": {"a": 4.071, "c": 10.191}, "sites": [["Y", "2a", 0, 0, 0], ["Cu", "4b", 0, 0.5, 0.2462], ["Al", "2a", 0, 0, 0.3733], ["Ge", "2a", 0, 0, 0.6166]], "relaxed_in": "r²SCAN", "starting_structure": "a calculated one from the Open Quantum Materials Database"}, "ground_state": {"method": "r²SCAN", "program": "our DFT code", "energy_above_hull_meV_per_atom": 74, "magnetic_order": "none"}, "notes_on_the_results": {"notes": ["Within 1.5 eV of the Fermi level the density of states, per eV and atom and averaged over about 0.1 eV, is highest (0.64) at −1.25 eV. It stays above half of that from −2.28 to −0.18 eV, which reaches beyond those 1.5 eV. Within 1.5 eV of the Fermi level it is lowest (0.14) at the upper end of that range."]}, "run_times": {"this_property": ["Our DFT code, r²SCAN single point with density of states (5 atoms, 9×9×9 k-mesh, 17×17×17 k-mesh for the density of states): 45 s on 4 vCPUs (AMD EPYC)."]}}